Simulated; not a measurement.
{"molecule": "NiBr", "what": "How nickel monobromide ionises, takes up an electron and breaks into ions, in the gas", "formula": "BrNi", "about": "Each species is calculated as one molecule in vacuum, in its lowest form found. Molecules are chosen to fill series, and some have never been made.", "series": ["The ions of MBr, in the gas", "The ions of NiX, in the gas", "Ions by the loss of Br from MBr, in the gas", "Ions by the loss of X from NiX, in the gas"], "method": {"program": "PySCF 2.15.1, with density fitting. Our own code converges most of its orbitals, by direct minimisation, moves the atoms, and does some of its sums in a faster order.", "structures": "Relaxed in ωB97X-D3(BJ) and def2-TZVP (def2-SVP on C and H past 12 atoms), with core potentials beyond Kr, and with diffuse s and p functions for an anion. Differences of its forces gave the harmonic vibrations. Hirshfeld's charges and spins rest on spherical, spin-restricted Hartree–Fock atoms in their ground configurations, with fractional fillings.", "search": "A neutral's shapes, conformers and spins were searched with the learned potential OrbMol-v2, and then with DFT. Each ion was relaxed in its likely spins, first in def2-SVP, from the neutral's structure, from forms that the potential proposed and, with up to 8 atoms, from stretched and bent ones. It's the lowest form that any start reached, even if its bonds changed. Other isomers weren't searched for, and may lie lower.", "energies": "Differences of single points on those structures, with all electrons and scalar relativity (X2C), in x2c-TZVPPall with diffuse s, p and d functions (on H, x2c-TZVPall with a diffuse s). Each electronic state is the lowest found in ωB97X-D3(BJ), and the other methods start from it. Open shells are unrestricted, and so is a singlet where that was found to lower it. The main method is ωB97M-V, whose VV10 term is added after convergence, and B2GP-PLYP is a double hybrid. Each species has the spin that is lowest in ωB97M-V, unless all three other functionals put another lower. PBE0, and r²SCAN more so, tend to spread a hole or an extra electron too widely, which makes such ions too stable. An anion counts only if it holds its electron, in ωB97M-V and at its own structure, since the energy of one that doesn't depends on the basis.", "CCSD(T)": "On BHandHLYP's determinant of the same state, in x2c-QZVPPall with diffuse s to f functions (on H, x2c-TZVPPall with diffuse s and p). The empty orbitals are cut to the natural ones with fillings over about 10⁻⁴, and MP2 adds the rest. The valence is correlated, with the outer core of groups 1 to 12 and the filled d shell of groups 13 and 14. It isn't extrapolated to a complete basis.", "shared_terms": "Every method's value includes the same spin–orbit shift, from two-component X2C with Boettger's screening, in a split-valence basis, with 30% exact and 70% non-collinear Slater exchange, whose spin part is scaled where a transition metal's spin would otherwise change. In tests that scaling itself lowered a state by up to 0.14 eV (2% of an ionisation energy), and which states had it isn't recorded. The shift can also miss much of a degenerate level's lowering, which matters most in small radicals of heavy metals. Adiabatic values and thresholds are for 0 K, with the same unscaled zero-point energies. Vertical ones have none. An affinity is positive where the anion lies below the neutral.", "neutrals_whose_search_was_refined_in_PBE0-D3(BJ)_in_dft": ["NiBr"]}, "checks_against_measurements": ["On 24 measured vertical ionisation energies of transition metals' compounds (d⁰ and d¹⁰ halides and oxides, metallocenes and two carbonyls), ωB97M-V is off by a mean of 0.22 eV (2.3%), which passes the limit of 5% that was set beforehand, as do its trends. It had no case like this one, so this counts as unchecked.", "On 23 measured adiabatic ionisation energies of transition metals' compounds (small oxides, carbonyls, Cp compounds and three monofluorides), ωB97M-V is off by a mean of 0.22 eV (2.9%), which passes the limit of 5% that was set beforehand, as do its trends. It had no case like this one, so this counts as unchecked.", "On 36 measured adiabatic electron affinities of transition metals' compounds (mostly oxides and carbonyls, with only two halides), ωB97M-V is off by a mean of 0.20 eV (9.8%), which passes the limit of 12% that was set beforehand, as do its trends. It had no case like this one, so this counts as unchecked.", "On 14 measured vertical detachment energies (two thirds of them of metal halides' closed-shell anions), ωB97M-V is off by a mean of 0.13 eV (2.7%), but that is too few to judge. It gave no value for 1 more. Its mean signed error is -2.0%, and its largest is 0.22 eV. Its differences between related molecules are 17% off, and 5 of the 5 that are clearly not zero have the right sign. The other methods' mean errors are PBE0-D3(BJ) 11.1% on 14, r²SCAN-D4 15.0% on 14, B2GP-PLYP-D3(BJ) 5.4% on 14, CCSD(T) 1.2% on 14.", "On 16 measured thresholds of dissociative ionisation (of halomethanes, three hydrides and three carbonyls), ωB97M-V is off by a mean of 0.25 eV (2.1%), which passes the limit of 3% that was set beforehand, as do its trends. It had no case like this one, so this counts as unchecked.", "Vertical affinities and the other thresholds have no check of their own."], "check_of_the_search": "120 of these molecules, of up to 25 atoms, were drawn at random and calculated again from other starts, with twice the search. Of 63 main-group ones, 59 kept their ionisation energies and adiabatic affinity within 0.05 eV (about 0.5% of an ionisation energy), and in 1 a value changed by over 0.2 eV or only one search found the ion. Of 57 with a transition metal, 54 kept their ionisation energies and adiabatic affinity within 0.05 eV (about 0.5% of an ionisation energy), and in none a value changed by over 0.2 eV or only one search found the ion.", "check_in_a_second_code": "Psi4 1.11 repeated ωB97M-V's single points for 56 small molecules drawn at random, from its own first guess and with no search for the electronic state. Of 99 adiabatic ionisation energies and affinities, 88 agree within 0.02 eV (about 0.2% of an ionisation energy, or 1% of an affinity), and 9 differ by over 0.1 eV. In 8 of those Psi4's total energies are the higher, as they would be if it stopped in a higher state. The median difference is 0.3 meV. ", "doubts": ["Some of these results are doubtful; see the notes after them."], "ionisation": {"vertical_ionisation_energy": {"eV": {"ωB97M-V": 9.03, "PBE0-D3(BJ)": 8.84, "r²SCAN-D4": 8.57, "B2GP-PLYP-D3(BJ)": 9.57, "CCSD(T)": 9.09}, "agreement": "They agree on its sign, and span 1.00 eV (11% of ωB97M-V's).", "of_which_eV": {"spin–orbit": -0.03}}, "adiabatic_ionisation_energy": {"eV": {"ωB97M-V": 9.01, "PBE0-D3(BJ)": 8.83, "r²SCAN-D4": 8.55, "B2GP-PLYP-D3(BJ)": 9.56, "CCSD(T)": 9.07}, "agreement": "They agree on its sign, and span 1.01 eV (11% of ωB97M-V's).", "of_which_eV": {"zero-point": 0.0, "spin–orbit": -0.02}}, "the_ion's_relaxation_from_the_neutral's_structure_in_ωB97M-V_eV": -0.03, "the_orbital_that_is_emptied_in_ωB97M-V": {"percent_on": {"Ni 3d": 55, "Br 4p": 44}, "rms_radius_Å": 1.5, "without_that_electron_it_is_a": "triplet"}}, "attachment": {"vertical_electron_affinity": {"eV": {"ωB97M-V": 1.28, "PBE0-D3(BJ)": 1.39, "r²SCAN-D4": 1.61, "B2GP-PLYP-D3(BJ)": 0.53, "CCSD(T)": 1.35}, "agreement": "They agree on its sign, and span 1.08 eV (84% of ωB97M-V's).", "of_which_eV": {"spin–orbit": -0.02}}, "adiabatic_electron_affinity": {"eV": {"ωB97M-V": 1.35, "PBE0-D3(BJ)": 1.44, "r²SCAN-D4": 1.65, "B2GP-PLYP-D3(BJ)": 0.62, "CCSD(T)": 1.34}, "agreement": "They agree on its sign, and span 1.03 eV (76% of ωB97M-V's).", "of_which_eV": {"zero-point": 0.01, "spin–orbit": -0.03}}, "anion's_vertical_detachment_energy": {"eV": {"ωB97M-V": 1.57, "PBE0-D3(BJ)": 1.64, "r²SCAN-D4": 1.84, "B2GP-PLYP-D3(BJ)": 0.87, "CCSD(T)": 1.53}, "agreement": "They agree on its sign, and span 0.97 eV (62% of ωB97M-V's).", "of_which_eV": {"spin–orbit": -0.03}}, "the_ion's_relaxation_from_the_neutral's_structure_in_ωB97M-V_eV": -0.07, "the_extra_electron's_orbital_in_the_relaxed_anion_in_ωB97M-V": {"percent_on": {"Ni 4s": 69, "Br 4p": 12, "beyond the free atoms' filled and partly filled shells": 15}, "rms_radius_Å": 2.2, "without_that_electron_it_is_a": "doublet"}}, "breaking": {"a_threshold_is": "The least energy that an electron has to bring, for two parts at rest in their lowest forms. An ion can appear later than that, since no barrier or rate of breaking is calculated, and attachment happens only at the molecule's resonances, which aren't calculated either. A negative threshold means that the step gives out energy. To break a bond into neutrals or an ion pair, an electron usually has to excite the molecule first, which can take several eV more than the energy given. Only the breaks that are listed were calculated, and another, such as one within a ligand or the loss of H2 or HX, may need less.", "breaks": [{"parts": [{"species": "Ni", "name": "nickel atom", "spins": {"Ni": "triplet", "Ni⁺": "doublet", "Ni⁻": "doublet"}, "in_ωB97M-V_eV": {"adiabatic ionisation energy": 7.5, "adiabatic electron affinity": 1.06}}, {"species": "Br", "name": "bromine atom", "spins": {"Br": "doublet", "Br⁺": "triplet", "Br⁻": "singlet"}, "in_ωB97M-V_eV": {"adiabatic ionisation energy": 11.71, "adiabatic electron affinity": 3.23}}], "thresholds": [{"bond dissociation energy at 0 K": "NiBr → Ni + Br", "eV": {"ωB97M-V": 3.45, "PBE0-D3(BJ)": 3.31, "r²SCAN-D4": 3.33, "B2GP-PLYP-D3(BJ)": 3.38, "CCSD(T)": 3.38}, "agreement": "They agree on its sign, and span 0.14 eV (4% of ωB97M-V's).", "of_which_eV": {"zero-point": -0.02, "spin–orbit": -0.12}}, {"dissociative ionisation": "e⁻ + NiBr → Ni⁺ + Br + 2 e⁻", "eV": {"ωB97M-V": 10.95, "PBE0-D3(BJ)": 11.14, "r²SCAN-D4": 11.61, "B2GP-PLYP-D3(BJ)": 11.03, "CCSD(T)": 10.97}, "agreement": "They agree on its sign, and span 0.66 eV (6% of ωB97M-V's).", "of_which_eV": {"zero-point": -0.02, "spin–orbit": -0.14}, "dissociation_energy_of_NiBr⁺_into_these_in_ωB97M-V_eV": 1.94}, {"dissociative ionisation": "e⁻ + NiBr → Ni + Br⁺ + 2 e⁻", "eV": {"ωB97M-V": 15.16, "PBE0-D3(BJ)": 15.06, "r²SCAN-D4": 15.15, "B2GP-PLYP-D3(BJ)": 15.05, "CCSD(T)": 15.05}, "agreement": "They agree on its sign, and span 0.11 eV (1% of ωB97M-V's).", "of_which_eV": {"zero-point": -0.02, "spin–orbit": -0.17}, "dissociation_energy_of_NiBr⁺_into_these_in_ωB97M-V_eV": 6.15}, {"dissociative attachment": "e⁻ + NiBr → Ni⁻ + Br", "eV": {"ωB97M-V": 2.39, "PBE0-D3(BJ)": 2.3, "r²SCAN-D4": 2.36, "B2GP-PLYP-D3(BJ)": 2.38, "CCSD(T)": 2.2}, "agreement": "They agree on its sign, and span 0.19 eV (8% of ωB97M-V's).", "of_which_eV": {"zero-point": -0.02, "spin–orbit": -0.14}, "dissociation_energy_of_NiBr⁻_into_these_in_ωB97M-V_eV": 3.74}, {"dissociative attachment": "e⁻ + NiBr → Ni + Br⁻", "eV": {"ωB97M-V": 0.22, "PBE0-D3(BJ)": 0.05, "r²SCAN-D4": 0.01, "B2GP-PLYP-D3(BJ)": 0.15, "CCSD(T)": 0.12}, "agreement": "They leave its sign open, as one is within 0.05 eV of zero, and span 0.21 eV (95% of ωB97M-V's).", "of_which_eV": {"zero-point": -0.02, "spin–orbit": 0.03}, "dissociation_energy_of_NiBr⁻_into_these_in_ωB97M-V_eV": 1.57}, {"ion pair": "e⁻ + NiBr → Ni⁺ + Br⁻ + e⁻", "eV": {"ωB97M-V": 7.72, "PBE0-D3(BJ)": 7.87, "r²SCAN-D4": 8.29, "B2GP-PLYP-D3(BJ)": 7.79, "CCSD(T)": 7.71}, "agreement": "They agree on its sign, and span 0.58 eV (8% of ωB97M-V's).", "of_which_eV": {"zero-point": -0.02, "spin–orbit": 0.01}}]}], "notes": ["In ωB97M-V the lowest dissociative ionisation here is e⁻ + NiBr → Ni⁺ + Br + 2 e⁻, at 10.95 eV. It's the lowest in the other methods too.", "In ωB97M-V the lowest dissociative attachment here is e⁻ + NiBr → Ni + Br⁻, at 0.22 eV. It's the lowest in the other methods too."]}, "structures": [{"species": "NiBr", "spin": "doublet", "⟨S²⟩_in_ωB97M-V": 0.77, "in_ωB97X-D3(BJ)": {"parts": [{"part": "Ni", "count": 1, "Hirshfeld_charge_e": 0.3, "Hirshfeld_spin": 1.0}, {"part": "Br", "count": 1, "distances_Å": {"Ni–Br": 2.214}, "Hirshfeld_charge_e": -0.3, "Hirshfeld_spin": 0.0}], "zero_point_energy_eV": 0.02, "harmonic_wavenumbers_cm⁻¹": "315", "atoms_Å": "Ni 0.000 0.000 0.000; Br -1.200 -1.832 -0.326"}}, {"species": "NiBr⁺", "spin": "triplet", "⟨S²⟩_in_ωB97M-V": 2.01, "spins_relaxed": ["singlet", "triplet", "quintet"], "electronic_energies_of_other_low_spins_over_this_one_eV": {"singlet": {"ωB97M-V": 0.43, "PBE0-D3(BJ)": 0.44, "r²SCAN-D4": 0.62, "B2GP-PLYP-D3(BJ)": -0.05, "note": "This is a mixture of spins (⟨S²⟩ is 1.01 in ωB97M-V), so the pure singlet's gap may differ much. It's probably about twice as large."}}, "starts_relaxed": {"by DFT": 9}, "in_ωB97X-D3(BJ)": {"parts": [{"part": "Ni", "count": 1, "Hirshfeld_charge_e": 0.81, "Hirshfeld_spin": 1.46}, {"part": "Br", "count": 1, "distances_Å": {"Ni–Br": 2.173}, "Hirshfeld_charge_e": 0.19, "Hirshfeld_spin": 0.54}], "zero_point_energy_eV": 0.021, "harmonic_wavenumbers_cm⁻¹": "341", "atoms_Å": "Ni 0.000 0.000 0.000; Br -1.185 -1.799 -0.287"}}, {"species": "NiBr⁻", "spin": "triplet", "⟨S²⟩_in_ωB97M-V": 2.01, "spins_relaxed": ["singlet", "triplet"], "electronic_energies_of_other_low_spins_over_this_one_eV": {"singlet": {"ωB97M-V": 0.18, "PBE0-D3(BJ)": 0.15, "r²SCAN-D4": 0.28, "B2GP-PLYP-D3(BJ)": -0.55, "note": "This is a mixture of spins (⟨S²⟩ is 0.95 in ωB97M-V), so the pure singlet's gap may differ much. It's probably about twice as large."}}, "starts_relaxed": {"by DFT": 8}, "in_ωB97X-D3(BJ)": {"parts": [{"part": "Ni", "count": 1, "Hirshfeld_charge_e": -0.47, "Hirshfeld_spin": 1.92}, {"part": "Br", "count": 1, "distances_Å": {"Ni–Br": 2.371}, "Hirshfeld_charge_e": -0.53, "Hirshfeld_spin": 0.08}], "zero_point_energy_eV": 0.012, "harmonic_wavenumbers_cm⁻¹": "200", "atoms_Å": "Ni 0.000 0.000 0.000; Br -1.286 -1.961 -0.349"}}], "notes_on_the_results": {"doubts": ["The double hybrid lies 0.75 eV outside the other functionals' range for the vertical electron affinity (and over 0.6 eV for the anion's vertical detachment energy and the adiabatic electron affinity). Either side may be wrong, as where one determinant describes a species badly.", "The spin–orbit shift, which is only rough for a transition metal's ions, is 0.17 eV for e⁻ + NiBr → Ni + Br⁺ + 2 e⁻ (and over 0.1 eV for 3 more thresholds).", "The methods disagree on the spin of NiBr⁺: the singlet is lower in B2GP-PLYP-D3(BJ), by up to 0.05 eV. The relaxed NiBr⁺ is taken as the triplet in every method.", "The methods disagree on the spin of NiBr⁻: the singlet is lower in B2GP-PLYP-D3(BJ), by up to 0.55 eV. The relaxed NiBr⁻ is taken as the triplet in every method.", "In B2GP-PLYP-D3(BJ), NiBr⁻ slid away from the electronic state that it started in.", "In r²SCAN-D4, Ni slid away from the electronic state that it started in.", "In r²SCAN-D4, NiBr⁺ at the neutral's structure slid away from the electronic state that it started in.", "In r²SCAN-D4, NiBr at the anion's structure slid away from the electronic state that it started in.", "The lowest state of NiBr at the anion's structure differs from the anion's by more than one electron's orbital, so a spectrum's first strong band may be another's."]}, "run_times": ["ωB97X-D3(BJ) relaxations of a neutral species, with its vibrations, and its single points in four functionals and with spin–orbit coupling, and its ions at that structure, its Hartree–Fock orbitals and its dipole in small fields, in PySCF, 3 runs (1 to 2 atoms): 18 to 509 s each on 4 vCPUs (AMD EPYC).", "CCSD(T) in a quadruple-zeta basis, in PySCF, 3 runs (2 atoms): 107 to 215 s each on 8 vCPUs (AMD EPYC, Intel Xeon).", "ωB97X-D3(BJ) relaxations of a cation, with its vibrations, and its single points in four functionals and with spin–orbit coupling, in PySCF, 3 runs (1 to 2 atoms): 17 to 353 s each on 4 vCPUs (AMD EPYC).", "ωB97X-D3(BJ) relaxations of an anion, with its vibrations, and its single points in four functionals and with spin–orbit coupling, in PySCF, 3 runs (1 to 2 atoms): 22 to 419 s each on 4 vCPUs (AMD EPYC, Intel Xeon).", "CCSD(T) in a quadruple-zeta basis, in PySCF, 6 runs (1 atoms): 13 to 70 s each on 4 vCPUs (AMD EPYC).", "a repeat of a neutral's Hartree–Fock orbitals, in PySCF (2 atoms): 29 s on 16 vCPUs (AMD EPYC)."]}